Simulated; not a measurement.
{"material": "amorphous SiO₂/largely crystalline HfO₂ with an oxide layer of 75% Ce and 25% Lu", "family": "dipole layers between amorphous silica and largely crystalline hafnia", "design": {"dopant": "Lu", "codopant": "Ce", "share": 75}, "added_cations_1e14_per_cm2": {"Ce": 5.44, "Lu": 1.81}, "method": "Learned potentials made this structure. NEP89 quenched the two films, and PET-MAD relaxed them, and then, with every mass set to 25 u, melted the middle of the stack at 5000 K, held it at 3200 K for 4.5 ps, cooled it to 1400 K in 9 ps and then to 100 K, and relaxed it. r²SCAN at 500 eV (PAW, Γ point, dipole correction) then relaxed it for up to 12 steps, towards 0.12 eV/Å. Atoms tagged 0 stayed where the potentials put them, and those tagged 2 moved as one body. The undoped stacks' and crystalline oxides' values were calculated beforehand in the DFT code, with the same PAW files. A threshold shift is the vacuum step of a blank, which is the same stack with a layer of HfO₂, less this stack's.", "check_against_measurements": "This method missed its check: for six elements, differences between mean shifts were 0.32 V off, where 0.25 was allowed and predicting no change gives 0.44. That supports a large change's direction, and not its size. The other quantities are unchecked. No measured shift was compared for Ce. No measured shift was compared for Lu.", "limits": "There is no silicon channel, gate metal or fixed charge, and the layer was put at the interface by hand. The potentials have no explicit long-range electrostatics. PET-MAD's energies favour large dipoles more than r²SCAN's do, so it probably exaggerates differences between layers. The slab's free faces can set its gap. The melt's height is fixed by an assumed volume for each oxide, which the added thickness mostly repeats.", "note": "This is one small glass. Its step scatters from glass to glass by 0.6 to 1.2 V, depending on the layer, so only the mean of many is a prediction. A state's shares are as the DFT code divides it among the atoms, and another division would give other shares.", "zero_of_the_shifts": "The blank only adds HfO₂ to HfO₂, which should shift nothing, yet its vacuum step lies 0.26 ± 0.05 V from that of the stack with no layer, for an unknown cause. So the zero of these shifts is unsure by about that much, and those from the blank were mostly more negative than the measured ones.", "threshold_shift_of_all_cells_V": {"mean": -0.427, "standard_error": 0.062, "cells": 127, "mean_from_the_stack_with_no_layer": -0.159}, "r2SCAN": {"vacuum_step_hafnia_less_silica_eV": -0.766, "slab_gap_eV": 1.222, "highest_filled_state_shares": {"O": 0.96, "Si": 0.0, "Hf": 0.04, "Ce": 0.0, "Lu": 0.0}, "lowest_empty_state_shares": {"O": 0.03, "Si": 0.0, "Hf": 0.0, "Ce": 0.97, "Lu": 0.0}, "threshold_shift_V": -0.405, "largest_force_left_eV_per_angstrom": 0.118, "dopants": {"Ce": {"effective_coordination_number": 4.66, "oxygen_bond_angstrom": 2.217, "share_of_its_oxygens_on_Si": 0.37, "share_of_its_oxygens_on_Hf": 0.52}, "Lu": {"effective_coordination_number": 5.56, "oxygen_bond_angstrom": 2.216, "share_of_its_oxygens_on_Si": 0.33, "share_of_its_oxygens_on_Hf": 0.5}}, "Si_O_Si_bridges": 42, "oxygens_on_one_Si": 12, "O_O_bonds": 0}, "structure_from_the_learned_potentials": {"cell_angstrom": [10.5, 10.5, 29.0], "elements": "O O O O O Si Si O O O O O O O Si O O Si O O O Si Si Si Si O O Si O O O Si O Si O O O O O O O Si O O O Si O Si O O Si Si O O Si O Si O O Si Si O O O Si O Si O O Si O Si Hf Hf Hf Hf Hf O O O O Hf O O Hf O Hf Hf Hf O O O O Hf O Hf O O O O O O O O O O O O O O O Hf Hf O Hf O Hf O O O Hf O Hf O O O O Hf O Hf O Hf Hf Hf O O O O O O O O O Hf O O O O Ce Ce O O O O Ce O Lu Lu O O Ce O O Ce O O Ce", "tags": "11101111001111100001111010001011000001101101100001000001001011000110000121212121212221212211122211122221221121121221221211112211111121221221221111111111111111111111111", "positions_angstrom": [[4.42, 10.202, 15.939], [2.382, 7.382, 10.07], [2.412, 4.547, 9.691], [6.349, 4.383, 5.513], [7.141, 8.801, 9.194], [6.29, 8.68, 12.43], [2.904, 3.158, 10.464], [5.569, 7.523, 11.477], [3.03, 7.819, 5.866], [0.044, 4.913, 8.244], [10.469, 0.317, 9.664], [10.162, 2.575, 12.211], [2.708, 5.657, 13.865], [5.802, 4.878, 11.089], [2.95, 6.607, 15.144], [4.617, 9.996, 6.034], [5.6, 1.878, 5.52], [1.66, 4.864, 8.3], [2.139, 3.711, 7.268], [4.456, 6.294, 15.69], [7.891, 6.698, 10.719], [6.67, 3.471, 11.151], [2.456, 8.722, 9.188], [7.954, 4.515, 5.778], [6.293, 6.334, 10.577], [3.749, 8.804, 8.215], [10.024, 2.492, 7.199], [2.183, 3.877, 5.647], [6.677, 2.859, 9.632], [4.959, 3.397, 7.593], [5.579, 4.163, 14.489], [9.63, 3.734, 11.237], [3.728, 3.622, 5.217], [8.817, 10.15, 5.914], [9.662, 0.844, 5.182], [1.021, 2.878, 5.052], [1.15, 9.013, 8.212], [6.101, 2.293, 12.089], [6.094, 6.476, 8.966], [2.187, 6.271, 7.705], [1.7, 2.12, 10.246], [5.683, 1.084, 13.092], [5.723, 0.973, 7.992], [9.62, 8.444, 9.762], [2.475, 10.024, 10.22], [6.803, 7.678, 8.065], [1.872, 5.429, 5.238], [10.202, 9.527, 8.696], [5.679, 7.827, 6.896], [5.424, 10.085, 12.339], [5.149, 3.364, 5.965], [10.038, 2.383, 5.572], [9.385, 9.998, 7.415], [8.171, 4.303, 7.393], [5.798, 0.552, 6.41], [4.173, 2.4, 9.817], [9.48, 3.697, 8.141], [8.848, 3.365, 5.032], [0.086, 5.048, 11.388], [4.233, 8.568, 6.701], [8.158, 8.276, 10.394], [9.416, 3.224, 9.678], [7.244, 10.468, 6.031], [8.555, 5.945, 5.261], [9.135, 7.288, 5.98], [3.064, 3.764, 11.931], [5.401, 2.377, 8.762], [8.223, 7.359, 7.339], [0.26, 7.228, 6.158], [1.817, 6.752, 6.194], [8.934, 8.699, 5.179], [1.273, 0.606, 10.561], [0.943, 1.321, 23.532], [2.448, 6.426, 18.474], [3.537, 3.071, 22.447], [10.387, 8.238, 19.818], [8.786, 6.571, 22.424], [4.058, 5.12, 18.059], [2.421, 4.82, 22.152], [3.774, 8.124, 17.962], [7.666, 4.822, 22.139], [4.734, 4.681, 19.842], [4.908, 3.075, 23.921], [7.35, 10.065, 23.957], [6.202, 1.319, 23.543], [8.838, 9.978, 20.24], [3.538, 6.573, 22.444], [0.437, 1.637, 13.768], [8.784, 10.071, 22.423], [2.094, 3.068, 23.968], [1.044, 6.505, 20.07], [1.456, 4.68, 18.345], [7.33, 9.593, 16.51], [6.203, 4.821, 23.541], [10.152, 3.07, 23.899], [0.947, 4.818, 23.534], [6.537, 2.178, 16.827], [2.907, 0.988, 17.945], [8.549, 0.798, 18.01], [4.947, 1.327, 21.962], [4.948, 8.321, 21.96], [7.351, 6.571, 23.955], [2.093, 6.571, 23.961], [3.484, 10.086, 20.373], [7.667, 8.32, 22.136], [10.195, 1.324, 21.942], [4.138, 1.377, 13.489], [4.046, 2.872, 16.209], [10.195, 8.325, 21.944], [9.431, 5.287, 18.142], [3.751, 2.977, 20.24], [6.204, 8.318, 23.539], [7.735, 6.267, 18.73], [7.351, 3.072, 23.957], [0.946, 8.322, 23.532], [3.838, 6.585, 20.214], [3.536, 10.074, 22.444], [4.907, 10.074, 23.916], [0.819, 10.475, 19.565], [2.092, 10.071, 23.965], [2.407, 1.303, 19.838], [8.99, 8.1, 18.253], [7.87, 0.996, 15.968], [1.096, 8.032, 18.15], [10.154, 6.572, 23.898], [4.907, 6.572, 23.92], [10.397, 2.484, 17.862], [4.683, 8.63, 19.664], [1.148, 0.415, 12.169], [4.716, 1.204, 17.099], [6.537, 4.712, 19.091], [0.033, 4.604, 19.808], [8.784, 3.072, 22.424], [9.809, 1.452, 19.562], [2.419, 1.323, 22.149], [10.195, 4.819, 21.946], [1.79, 0.255, 14.648], [2.422, 8.324, 22.151], [4.945, 4.826, 21.961], [1.008, 2.704, 20.11], [10.151, 10.077, 23.898], [7.666, 1.32, 22.146], [3.087, 8.235, 14.956], [7.592, 9.638, 18.599], [6.771, 0.893, 14.258], [8.989, 6.624, 20.35], [6.264, 8.203, 13.954], [8.087, 3.988, 11.678], [1.965, 9.625, 16.62], [5.588, 8.199, 16.004], [9.924, 5.346, 15.481], [1.497, 3.044, 14.556], [1.866, 6.363, 16.341], [8.988, 3.167, 20.292], [1.929, 6.08, 11.729], [1.902, 8.048, 12.585], [10.165, 7.136, 16.607], [3.586, 3.421, 14.032], [6.95, 6.524, 16.837], [5.631, 10.264, 18.644], [0.309, 3.857, 16.445], [0.247, 8.986, 15.849], [9.53, 1.742, 15.161], [5.688, 4.448, 16.406], [6.544, 7.9, 19.336], [7.757, 9.039, 11.77], [2.902, 9.732, 13.147]]}, "structure_after_r2SCAN": {"cell_angstrom": [10.5, 10.5, 29.0], "elements": "O O O O O Si Si O O O O O O O Si O O Si O O O Si Si Si Si O O Si O O O Si O Si O O O O O O O Si O O O Si O Si O O Si Si O O Si O Si O O Si Si O O O Si O Si O O Si O Si Hf Hf Hf Hf Hf O O O O Hf O O Hf O Hf Hf Hf O O O O Hf O Hf O O O O O O O O O O O O O O O Hf Hf O Hf O Hf O O O Hf O Hf O O O O Hf O Hf O Hf Hf Hf O O O O O O O O O Hf O O O O Ce Ce O O O O Ce O Lu Lu O O Ce O O Ce O O Ce", "tags": "11101111001111100001111010001011000001101101100001000001001011000110000121212121212221212211122211122221221121121221221211112211111121221221221111111111111111111111111", "positions_angstrom": [[4.168, 10.188, 15.853], [2.374, 7.4, 10.072], [2.392, 4.552, 9.693], [6.349, 4.383, 5.513], [7.112, 8.812, 9.189], [6.142, 8.735, 12.363], [2.873, 3.165, 10.463], [5.484, 7.563, 11.393], [3.03, 7.819, 5.866], [0.044, 4.913, 8.244], [10.465, 0.323, 9.652], [10.016, 2.48, 12.176], [2.471, 5.618, 13.884], [5.74, 4.915, 11.072], [2.683, 6.591, 15.152], [4.617, 9.996, 6.034], [5.6, 1.878, 5.52], [1.66, 4.864, 8.3], [2.139, 3.711, 7.268], [4.182, 6.288, 15.711], [7.844, 6.734, 10.748], [6.583, 3.501, 11.151], [2.456, 8.737, 9.19], [7.954, 4.515, 5.778], [6.253, 6.359, 10.559], [3.749, 8.804, 8.215], [10.024, 2.492, 7.199], [2.183, 3.877, 5.647], [6.625, 2.867, 9.646], [4.959, 3.397, 7.593], [5.318, 4.186, 14.461], [9.542, 3.678, 11.227], [3.728, 3.622, 5.217], [8.817, 10.15, 5.914], [9.662, 0.844, 5.182], [1.021, 2.878, 5.052], [1.15, 9.013, 8.212], [5.96, 2.344, 12.077], [6.109, 6.462, 8.944], [2.187, 6.271, 7.705], [1.66, 2.128, 10.296], [5.519, 1.103, 13.014], [5.723, 0.973, 7.992], [9.58, 8.478, 9.787], [2.465, 10.044, 10.215], [6.803, 7.678, 8.065], [1.872, 5.429, 5.238], [10.202, 9.527, 8.696], [5.679, 7.827, 6.896], [5.291, 10.142, 12.201], [5.149, 3.364, 5.965], [10.038, 2.383, 5.572], [9.385, 9.998, 7.415], [8.171, 4.303, 7.393], [5.798, 0.552, 6.41], [4.118, 2.392, 9.791], [9.48, 3.697, 8.141], [8.848, 3.365, 5.032], [0.022, 4.968, 11.38], [4.233, 8.568, 6.701], [8.11, 8.311, 10.413], [9.37, 3.202, 9.662], [7.244, 10.468, 6.031], [8.555, 5.945, 5.261], [9.135, 7.288, 5.98], [3.028, 3.787, 11.921], [5.371, 2.371, 8.762], [8.223, 7.359, 7.339], [0.26, 7.228, 6.158], [1.817, 6.752, 6.194], [8.934, 8.699, 5.179], [1.25, 0.603, 10.573], [0.603, 1.301, 23.46], [2.11, 6.39, 18.443], [3.197, 3.052, 22.375], [10.04, 8.194, 19.766], [8.445, 6.551, 22.352], [3.734, 5.091, 18.013], [2.081, 4.8, 22.079], [3.427, 8.126, 17.906], [7.326, 4.802, 22.067], [4.432, 4.664, 19.781], [4.568, 3.056, 23.848], [7.01, 10.046, 23.885], [5.862, 1.3, 23.471], [8.514, 9.95, 20.175], [3.198, 6.553, 22.372], [0.248, 1.56, 13.763], [8.443, 10.051, 22.351], [1.754, 3.049, 23.896], [0.706, 6.463, 20.012], [1.14, 4.655, 18.262], [7.042, 9.555, 16.441], [5.862, 4.801, 23.468], [9.812, 3.051, 23.827], [0.607, 4.799, 23.462], [6.282, 2.136, 16.742], [2.631, 0.952, 17.865], [8.268, 0.738, 17.933], [4.607, 1.308, 21.889], [4.608, 8.302, 21.888], [7.011, 6.551, 23.882], [1.753, 6.552, 23.888], [3.149, 10.055, 20.289], [7.327, 8.301, 22.064], [9.854, 1.305, 21.87], [3.971, 1.374, 13.43], [3.794, 2.847, 16.176], [9.855, 8.305, 21.872], [9.136, 5.352, 18.036], [3.432, 2.966, 20.148], [5.864, 8.299, 23.466], [7.424, 6.256, 18.653], [7.01, 3.052, 23.884], [0.606, 8.302, 23.459], [3.512, 6.57, 20.142], [3.196, 10.054, 22.371], [4.566, 10.054, 23.843], [0.506, 10.497, 19.418], [1.752, 10.052, 23.892], [2.103, 1.292, 19.766], [8.657, 8.094, 18.187], [7.642, 0.954, 15.923], [0.752, 8.001, 18.105], [9.813, 6.552, 23.826], [4.567, 6.553, 23.848], [9.896, 2.633, 17.856], [4.352, 8.597, 19.613], [1.083, 0.37, 12.173], [4.462, 1.162, 17.04], [6.219, 4.69, 18.971], [-0.314, 4.553, 19.71], [8.444, 3.052, 22.352], [9.481, 1.454, 19.498], [2.079, 1.304, 22.077], [9.855, 4.8, 21.874], [1.607, 0.223, 14.671], [2.082, 8.305, 22.078], [4.605, 4.806, 21.889], [0.684, 2.678, 20.016], [9.811, 10.057, 23.825], [7.326, 1.301, 22.073], [2.835, 8.215, 14.963], [7.284, 9.618, 18.552], [6.588, 0.868, 14.184], [8.639, 6.612, 20.274], [5.955, 8.278, 13.884], [8.012, 3.985, 11.673], [1.658, 9.587, 16.68], [5.311, 8.189, 15.972], [9.621, 5.364, 15.365], [1.259, 3.006, 14.513], [1.545, 6.386, 16.297], [8.642, 3.161, 20.228], [1.814, 6.09, 11.723], [1.792, 8.025, 12.576], [9.796, 7.136, 16.512], [3.359, 3.395, 14.027], [6.69, 6.524, 16.75], [5.317, 10.25, 18.572], [0.02, 3.881, 16.359], [-0.066, 9.021, 15.826], [9.326, 1.677, 15.132], [5.421, 4.43, 16.395], [6.201, 7.875, 19.22], [7.655, 9.068, 11.785], [2.791, 9.722, 13.218]]}, "run_times": ["melt and quench of 2 cells with the learned potential PET-MAD, 64 runs (167 atoms): 2,022 to 11,481 s each on 4 vCPUs (AMD EPYC, Intel Xeon).", "r²SCAN relaxation, 128 runs (167 atoms): 419 to 11,751 s each on 16 vCPUs (AMD EPYC, Intel Xeon).", "HSE06 single point, 4 runs (167 atoms): 603 to 1,278 s each on 16 vCPUs (AMD EPYC, Intel Xeon)."]}